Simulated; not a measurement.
{"formula": "La2Ir4CuSn3", "space_group": "P-4m2", "property": "plasma frequency and Fermi velocity", "method": {"name": "r²SCAN", "program": "The DFT code and BoltzTraP2 26.3.1", "known_error": "In our tests on 28 metals, its plasma frequencies missed the measured ones by 13% in the median and were mostly too high, most of all in the magnets Fe and FeSn, at 1.7 and 2.6 times the measured."}, "notes": ["BoltzTraP2 interpolated the bands from 252 irreducible k-points. The sums over the Fermi surface are at 300 K, without spin–orbit coupling. The plasma frequency is Drude's, unscreened. All electrons are taken to have one mean free path λ, which isn't calculated. Correlations that make electrons heavier are left out."], "values": {"plasma_frequency_eV": 3.25, "rms_fermi_velocity_1e5_m_per_s": 4.02, "resistivity_times_mean_free_path_1e-16_ohm_m2": 20.2, "lowest_plasma_frequency_eV": 2.3, "highest_plasma_frequency_eV": 3.63, "resistivity_times_mean_free_path_along_best_axis_1e-16_ohm_m2": 16.7, "resistivity_times_mean_free_path_along_worst_axis_1e-16_ohm_m2": 34.4}, "structure": {"cell": {"a": 4.352, "c": 11.082}, "sites": [["La", "2g", 0, 0.5, 0.2587], ["Ir", "1a", 0, 0, 0], ["Ir", "1b", 0.5, 0.5, 0], ["Ir", "2g", 0, 0.5, 0.6335], ["Cu", "1c", 0.5, 0.5, 0.5], ["Sn", "1d", 0, 0, 0.5], ["Sn", "2g", 0, 0.5, 0.8692]], "relaxed_in": "r²SCAN", "starting_structure": "a calculated one from the Alexandria database"}, "ground_state": {"method": "r²SCAN", "program": "dft", "energy_above_hull_meV_per_atom": 61, "magnetic_order": "none"}, "notes_on_the_results": {"notes": ["The plasma frequency is 3.63 eV in the ab plane and 2.30 along c, with a root mean square of 3.25. On their own k-mesh, these sums have 0.53 states per eV and atom at the Fermi level.", "The resistivity times λ is 16.7 × 10⁻¹⁶ Ω m² in the ab plane and 34.4 along c, with a harmonic mean of 20.2."]}, "run_times": {"this_property": ["r²SCAN single point with band energies (10 atoms, 256 k-points, bands at 50 k-points): 41 s on 4 vCPUs (Intel Xeon).", "r²SCAN single point with band energies, 4 runs (10 atoms, 256 k-points): from 10 s (bands at 105 k-points) to 34 s (bands at 320 k-points) on 16 vCPUs (AMD EPYC), summing to 93 s.", "BoltzTraP2, band interpolation and Boltzmann transport, 3 runs (10 atoms, 8 bands): from 4 s (50 irreducible k-points) to 6 s (105 irreducible k-points) on 4 vCPUs (AMD EPYC), summing to 15 s.", "Together these used 29 vCPU-minutes."]}}